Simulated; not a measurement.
{"formula": "Ga2AsP", "space_group": "P-4m2", "property": "point defect", "of": {"defect": "interstitial H"}, "method": {"name": "DD-RSH-CAM supercell at one k-point, with the atoms held where r²SCAN left them after a search in PBEsol, and corrected for its size", "program": "VASP 6.6.1, with our DFT code for the band gap and the permittivities, and pydefect 0.10.1 for the correction", "known_error": "Hydrogen's levels were 0.13 eV from measured ones on average in eight semiconductors."}, "notes": ["Charges from +1 to −1 were calculated, in a supercell of 48 atoms whose images lie 10.4 Å apart. There, at one mean-value k-point, away from Γ, VASP relaxed twelve defect structures with PBEsol, and then, with r²SCAN, the best at each charge that the defect held. A relaxation stops, often at its first step in the second functional, once it is predicted to gain under 4 meV more in the first or 8 meV in the second, and that gain is counted. One that runs out of steps may have up to 50 meV left. The size correction (after Kumagai and Oba) uses a static permittivity of 12.3.", "VASP then ran DD-RSH-CAM on four of the defect's structures and on the perfect cell, with the atoms held. Those are the states that were stable in r²SCAN or might become so, and the hybrid hasn't tested any other charge. The valence-band top is the perfect cell's highest level, moved by r²SCAN's step from its k-point to the true top, and the gap of 1.9 eV is DD-RSH-CAM's by our DFT code. DD-RSH-CAM's share of exact exchange falls from 100% at short range to 10% at long range, which is the inverse of the crystal's electronic permittivity, and is half way between at 0.4 Å.", "Only its likeliest places were calculated, so a lower one may have been missed. Only the nearest neighbours are listed, so longer bonds may be left out.", "The remaining notes are on the crystal's structure and ground state.", "The gap in r²SCAN is typically 20 to 30% too narrow, by our tests."], "caution": "Some of these results are doubtful; see the notes after them.", "structure": {"cell": {"a": 3.929, "c": 5.559}, "sites": [["Ga", "2g", 0, 0.5, 0.2585], ["As", "1a", 0, 0, 0], ["P", "1c", 0.5, 0.5, 0.5]], "relaxed_in": "r²SCAN", "starting_structure": "an ordered model of a disordered alloy, made by putting other elements into a structure from the Materials Project or the Crystallography Open Database and relaxing it with the learned potential PET-OMat"}, "values": {"host_band_gap_eV": 1.9, "stable_charges": [1, -1], "transition_levels": [{"charges": "+1/-1", "above_valence_band_eV": 1.12, "below_conduction_band_eV": 0.78}]}, "ground_state": {"method": "r²SCAN", "program": "our DFT code", "energy_above_hull_meV_per_atom": 8, "magnetic_order": "none"}, "notes_on_the_results": {"notes": ["As the Fermi level rises through the gap, the defect's charge goes from +1 to −1. (+1/−1) lies 1.12 eV above the valence-band top and 0.78 eV below the conduction-band bottom. It takes more than one electron at once (negative U), and there the charge 0 lies 0.44 eV higher.", "Counting from the valence-band top, the study from r²SCAN's energies, in HSE06's gap of 1.9 eV, has (+1/−1) at 1.04 eV. That puts (+1/−1) 0.86 eV below HSE06's conduction-band bottom.", "At a charge of +1, it has 1 P at 1.39 Å. At a charge of −1, it has 1 Ga at 1.74 Å.", "Another form of this crystal is 4 meV per atom lower, so this one may be unstable to a distortion that this supercell can't hold."]}, "run_times": {"this_property": ["Our DFT code, r²SCAN DFPT permittivity and Born charges with their ground state (4 atoms, 245 k-points, 1,183-point k-mesh for the density and further k-points of its own for the field's response): 43 s on 4 vCPUs (AMD EPYC).", "Our DFT code, RPA@r²SCAN dielectric matrix at one q-point with its ground state (4 atoms, 4 k-points, 770 empty bands, 150 eV screening cutoff): 8 s on 4 vCPUs (AMD EPYC).", "Our DFT code, DD-RSH-CAM single point (4 atoms, 108 k-points): 12 s on 16 vCPUs (AMD EPYC).", "Our DFT code, DD-RSH-CAM's screened stand-in single point with band energies (4 atoms, 108 k-points, bands at 1 k-point): 18 s on 16 vCPUs (AMD EPYC).", "Our DFT code, r²SCAN single point (4 atoms, 96 k-points): 5 s on 4 vCPUs (AMD EPYC).", "Our DFT code, HSE06 single point with band energies (4 atoms, 108 k-points, bands at 1 k-point): 13 s on 16 vCPUs (AMD EPYC).", "Our DFT code, r²SCAN single point with band energies (4 atoms, 216 k-points, bands at 4 k-points): 7 s on 4 vCPUs (AMD EPYC).", "Our DFT code, r²SCAN DFPT Γ-point phonons, permittivity and Born charges with their ground state (4 atoms, 245 k-points, 1,183-point k-mesh for the density and further k-points of its own for the field's response): 41 s on 4 vCPUs (AMD EPYC).", "pydefect, finite-size charge corrections, 18 runs: 2 to 3 s each on 4 vCPUs (AMD EPYC), summing to 39 s.", "Its runs, timed or not, include those on the perfect crystal, and the semilocal search for the defect's structures."]}}